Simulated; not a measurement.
{"formula": "Sc2InSe", "space_group": "R3m", "property": "optical response and colour of a metal", "method": {"name": "r²SCAN", "program": "dft", "known_error": "In our tests on 21 metals, its reflectance near 633 nm missed the measured one by 4 percentage points in the median, but by 19 to 28 in copper, TiN and AuAl₂, and in an earlier test by 38 in VN."}, "notes": ["The spectrum is that of independent particles, without local fields or spin–orbit coupling. The free electrons' damping isn't calculated, but taken as 0.1 eV. The transitions between bands are smeared by 0.1 eV, and their lifetimes, which would smooth peaks and dips, are left out.", "A reflectance is a flat surface's at normal incidence, and the colour is that of its mirror reflection in daylight. They and ε are means over polarisations. The film is free-standing and has that mean ε, and the sunlight is AM1.5G. The sphere is far smaller than the wavelength, and a value for a range is a mean over photon energy. The dip is the lowest clear local minimum from 390 to 750 nm, and its place is only rough.", "These are the figures of the magnetic order that is given, and can change much with that order. The plasma energy and colour can be far off if the moments are false.", "The lowest plasmon is taken as the first energy at which ε₁ rises through zero with an ε₂ under 2, or under 5 if that zero is sharp. The strongest peak of energy loss can lie far higher."], "caution": "The crystal's structure or ground state is in some doubt; see the notes after the results.", "values": {"unscreened_plasma_energy_of_free_electrons_eV": 3.14, "least_unscreened_plasma_energy_over_polarisations_eV": 2.51, "polarisation_of_plasmon_and_onset": "across c", "lowest_plasmon_eV": 6.2, "interband_onset_eV": null, "reflectance_percent": {"450 nm": 41, "550 nm": 49, "633 nm": 51, "650 nm": 51}, "permittivity_at_633_nm": {"ε1": -1.2, "ε2": 15}, "dip_in_reflectance": {"wavelength_nm": 390, "reflectance_percent": 33}, "interband_ε2": {"0.5 eV": 63, "0.75 eV": 27, "1 eV": 19, "1.25 eV": 21, "1.5 eV": 21, "2 eV": 15, "3 eV": 7.8, "5 eV": 5.7}, "plasmonic_quality_−ε1/ε2_at_633_nm": 0.08, "colour_CIELAB": {"L*": 75, "a*": -1, "b*": 8, "C*": 9}, "sunlight_absorbed_by_an_opaque_piece_percent": 48, "daylight_through_a_10_nm_film_percent": 34, "width_of_hyperbolic_range_eV": 0.0, "absorption_of_a_small_sphere_in_water_um2_per_um3": {"400 to 700 nm": 22, "700 to 1350 nm": 6.8}, "mean_interband_ε2_from_800_to_2500_nm": 26}, "structure": {"cell": {"a": 3.644, "c": 23.542}, "sites": [["Sc", "3a", 0, 0, 0], ["Sc", "3a", 0, 0, 0.1936], ["In", "3a", 0, 0, 0.4298], ["Se", "3a", 0, 0, 0.598]], "relaxed_in": "r²SCAN", "starting_structure": "a calculated one from the Alexandria database"}, "ground_state": {"method": "r²SCAN", "program": "dft", "energy_above_hull_meV_per_atom": 111, "magnetic_order": "ferromagnetic", "kind_of_order_is_decided_in_this_method": false}, "notes_on_the_results": {"notes": ["The free electrons' plasma energy is 3.14 eV (3.4 across c and 2.5 along c). The plasmon is given for light polarised across c, where the crystal conducts best. That polarisation's ε₁ first rises through zero at 1.20 eV, but with an ε₂ of 18 that is too damped to count as a plasmon. The lowest zero that is sharp, or has little loss, is the plasmon at 6.20 eV. By axis, the lowest plasmons are: 6.20 eV (a zero at 1.20 eV is too damped) across c and none under 8 eV (a zero at 0.78 eV is too damped) along c.", "Up to 8 eV, the mean ε₂ of the transitions between bands has a local peak of 11 at 4.2 eV. For light polarised across c, the ε₂ of the transitions between bands is already over 1 at 0.3 eV, the lowest energy that is looked at, so no onset is given. A clear window, in which it stays under 1 just above the plasmon, is looked for only where the plasmon lies under 5 eV.", "At 633 nm, by axis, ε is −2.9 + 16i across c and 2.1 + 13i along c. Depending on the polarisation, it reflects 54% across c and 44% along c, a contrast of 10 points.", "Between 0.5 and 5 eV, a small sphere of it in water absorbs with its most prominent peak at 2.96 eV, where its cross-section for each volume is 31 μm² per μm³ and ε is 0.58 + 7.8i for the polarisation that absorbs most. By 5 eV that cross-section has risen further, to 93. The sphere's plasmon needs ε₁ near −3.5 and a small ε₂.", "From 3.83 eV to 4.31 eV, ε₁ is negative for one polarisation and positive for another, and that is the widest of several such stretches. But to count as hyperbolic it has to be larger in size than ε₂ in both, and no such range is 0.05 eV wide. Within that stretch it comes nearest at 4.27 eV, where ε is −0.95 + 9.4i across c and 1.5 + 14i along c.", "The remaining notes are on the crystal's structure and ground state.", "The magnetic order is undecided, since the lowest states are too close to rank with confidence. DFT often gives a metal weak moments that the real one lacks, so this one's may not be real."]}, "run_times": {"this_property": ["r²SCAN single point with independent-particle optics (4 atoms, 2,700 k-points, 63 bands, k·p interpolation between the k-points, spin-polarised): 1.8 min on 16 vCPUs (Intel Xeon)."]}}